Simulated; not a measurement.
{"formula": "Sm2Ti2O5S2", "space_group": "I4/mmm", "property": "relaxed structure and ground state", "method": {"name": "HSEsol", "program": "our DFT code", "in_general": "The crystal is relaxed with density functional theory in our DFT code, a plane-wave PAW code, using HSEsol, a hybrid of PBEsol with a quarter of exact exchange at short range, with spin. DFT starts from a learned potential's guess (PET-MAD or PET-OMat) where that lies near the starting structure, and from the starting structure too where the guess goes far. A few collinear magnetic orders are tried wherever a moment survives, and the relaxation keeps the starting symmetry unless such an order lowers it. All this is at 0 K, for perfectly ordered crystals, without zero-point energy, spin–orbit coupling, a Hubbard U or long-range dispersion forces. Here r²SCAN relaxes each crystal first and searches its magnetic orders. HSEsol then relaxes it again on a coarser k-mesh, and its energy is corrected to the usual mesh by the change that r²SCAN shows between the two. In HSE06, where we tested it, that leaves an error of about 2 meV per atom in an insulator, and up to 20 in a metal. Where both functionals give a crystal no moments and a gap of over 0.15 eV, and r²SCAN shows that the coarser mesh displaces its structure, that is corrected in the same way.", "caveats": ["Sm's empty 4f level may really lie below the conduction band, and narrow the gap.", "Holding 4f in the core can leave false steps in formation energy against La and Lu, which keep it in the valence. We haven't measured them in HSEsol. A frozen 4f shell overstates the lanthanides' contraction. In our r²SCAN tests against measured cells, insulators' volumes were typically 2% too large with Pr or Nd and 1 to 2% too small with Dy to Tm, against 0.5% too large with Y, La or Lu.", "HSEsol keeps HSE06's screening length, which HSE06's authors chose partly by its agreement with 13 solids' measured band gaps, and this crystal may have been among them.", "Our PAW files hold the 4f electrons of Sm in the core, as those of a trivalent ion, so its 4f moments and levels are left out unless a method treats that shell by name."]}, "notes": ["Sm is calculated as trivalent, with its 4f electrons held in the core, so their moment and levels are left out. Its PAW file is pslibrary's, regenerated by Quantum ESPRESSO 7.5's atomic code with an added f projector that was set by agreement with VASP."], "values": {"volume_Å3_per_atom": 14.82, "density_g_per_cm3": 5.51, "formation_energy_eV_per_atom": -3.16, "band_gap_eV": 1.89, "least_direct_gap_eV": 1.89, "magnetic_order_without_4f_moments": "none"}, "structure": {"cell": {"a": 3.779, "c": 22.818}, "sites": [["Sm", "4e", 0, 0, 0.3343], ["Ti", "4e", 0, 0, 0.0779], ["O", "2a", 0, 0, 0], ["O", "8g", 0, 0.5, 0.0974], ["S", "4e", 0, 0, 0.2042]], "relaxed_in": "HSEsol", "starting_structure": "a measured one from the Crystallography Open Database", "before_relaxation": {"space_group": "I4/mmm", "cell": {"a": 3.819, "c": 22.964}, "sites": [["Sm", "4e", 0, 0, 0.3338], ["Ti", "4e", 0, 0, 0.0781], ["O", "2a", 0, 0, 0], ["O", "8g", 0, 0.5, 0.0975], ["S", "4e", 0, 0, 0.2037]]}}, "measured": ["Measured at an unlisted temperature: a = 3.819 Å and c = 22.964 Å (C. R. Acad. Sci. Paris, T. 1, Serie II 2, 93, 1999; COD 1009075). The relaxed volume is 2.7% smaller. In the measured cell, the relaxed fractional coordinates put every atom within 0.02 Å of its measured place."], "notes_on_the_results": {"notes": ["Relaxed Sm₂Ti₂O₅S₂: space group I4/mmm, 11 atoms in the primitive cell, 14.82 Å³ per atom, 5.51 g/cm³", "Neighbours: Sm has 4 O at 2.45 Å and 5 S (4 at 2.81 and 1 at 2.97 Å). Ti has 5 O (1 at 1.78 and 4 at 1.94 Å) and 1 S at 2.88 Å [TiO₅S octahedron, uneven bonds, angles 77 to 103°]. O1 has 2 Ti at 1.78 Å (180° apart). O2 has 2 Ti at 1.94 Å (154° apart) and 2 Sm at 2.45 Å. S has 5 Sm (4 at 2.81 and 1 at 2.97 Å) and 1 Ti at 2.88 Å. The shortest Sm–Ti distance is 3.34 Å, Ti–Ti 3.56 Å and Sm–Sm 3.78 Å.", "Formation energy: −3.160 eV per atom, from rhombohedral Sm (space group R-3m), ω-Ti (space group P6/mmm, ferrimagnetic in the lowest state that our search found in HSEsol, unlike the real metal; HSEsol puts this form 27 meV per atom lower than hcp Ti), O₂ molecules and orthorhombic S₈ (space group Fddd).", "Holding 4f in the core can leave false steps in formation energy against La and Lu, which keep it in the valence. We haven't measured them in HSEsol. A frozen 4f shell overstates the lanthanides' contraction. In our r²SCAN tests against measured cells, insulators' volumes were typically 2% too large with Pr or Nd and 1 to 2% too small with Dy to Tm, against 0.5% too large with Y, La or Lu. Sm's empty 4f level may really lie below the conduction band, and narrow the gap.", "Magnetism: no moments. Sm's 4f moment is left out, since its 4f electrons are held in the core.", "r²SCAN had relaxed the crystal to 15.31 Å³ per atom.", "Band gap (HSEsol): 1.89 eV, direct, at Γ. The valence bands are as high at the zone-boundary point k = (0, 0, 1), to within 0.01 eV. On this structure r²SCAN's gap is 1.15 eV, and direct. Here k is in the reciprocal axes of the conventional cell."]}, "run_times": {"this_calculation": ["Our DFT code, r²SCAN single point, 4 runs (11 atoms): from 6 s (49 k-points) to 17 s (392 k-points) on 4 vCPUs (Intel Xeon), summing to 53 s.", "Our DFT code, r²SCAN relaxation (11 atoms, 49 k-points, 6 steps): 27 s on 4 vCPUs (Intel Xeon).", "Our DFT code, HSEsol relaxation (11 atoms, 49 k-points, 8 steps): 2.5 min on 16 vCPUs (AMD EPYC).", "Our DFT code, r²SCAN single point with band energies, 6 runs (11 atoms, 72 k-points): from 5 s (bands at 5 k-points) to 8 s (bands at 18 k-points) on 4 vCPUs, summing to 40 s.", "Our DFT code, HSEsol single point with band energies (11 atoms, 147 k-points, bands at 1 k-point): 42 s on 16 vCPUs (AMD EPYC).", "Together these used 60 vCPU-minutes."]}}